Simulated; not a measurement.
{"formula": "Ti5TaRu4", "space_group": "P4/mmm", "property": "electric field gradients and quadrupole couplings", "method": {"name": "r²SCAN", "program": "dft", "known_error": "In our tests on 74 crystals, 83 quadrupole couplings of various elements lay typically 10% from the measured ones, and within 25% four times in five, though small ones can be far off."}, "notes": ["The gradients are for atoms at rest. Vzz is the tensor's principal value of largest size. A coupling is the size of eQVzz/h, for the isotope's tabulated quadrupole moment Q (Stone, IAEA, INDC(NDS)-0833, 2021). A site's number counts its element's sites in the structure's order.", "Spin–orbit coupling is left out, which can move the gradients at and beside Ta. In our tests it moved some heavy elements' by next to nothing, and Bi's in Bi₂Se₃ by over half."], "caution": "Some of these results are doubtful; see the notes after them.", "values": {"sites": {"Ti1": {"Vzz_1e21_V_per_m2": -0.02}, "Ti2": {"Vzz_1e21_V_per_m2": -0.11, "asymmetry": 0.0, "Vzz_axis": "along c", "isotope": "49Ti", "quadrupole_coupling_size_MHz": 0.661, "highest_NQR_line_MHz": 0.142}, "Ti3": {"Vzz_1e21_V_per_m2": 0.41, "asymmetry": 0.0, "Vzz_axis": "along c", "isotope": "49Ti", "quadrupole_coupling_size_MHz": 2.47, "highest_NQR_line_MHz": 0.53}, "Ta": {"Vzz_1e21_V_per_m2": 10.6, "asymmetry": 0.0, "isotope": "181Ta", "quadrupole_coupling_size_MHz": 815, "highest_NQR_line_MHz": 175}, "Ru1": {"Vzz_1e21_V_per_m2": -0.32, "asymmetry": 0.0, "isotope": "101Ru", "quadrupole_coupling_size_MHz": 3.61, "highest_NQR_line_MHz": 1.08}, "Ru2": {"Vzz_1e21_V_per_m2": -0.65, "asymmetry": 0.0, "isotope": "101Ru", "quadrupole_coupling_size_MHz": 7.25, "highest_NQR_line_MHz": 2.17}}}, "structure": {"cell": {"a": 3.07, "c": 15.913}, "sites": [["Ti", "1a", 0, 0, 0], ["Ti", "2g", 0, 0, 0.1928], ["Ti", "2g", 0, 0, 0.3843], ["Ta", "1d", 0.5, 0.5, 0.5], ["Ru", "2h", 0.5, 0.5, 0.0963], ["Ru", "2h", 0.5, 0.5, 0.289]], "relaxed_in": "r²SCAN", "starting_structure": "a calculated one from the Alexandria database"}, "ground_state": {"method": "r²SCAN", "program": "dft", "energy_above_hull_meV_per_atom": 16, "magnetic_order": "none"}, "notes_on_the_results": {"notes": ["At Ta, Ru1 and Ru2, a coarser mesh of k-points may change the gradient by up to a quarter, or by 0.04 × 10²¹ V/m² where it is small.", "At Ti1 the asymmetry comes out as 0.00, with Vzz along c, and 49Ti's coupling and highest NQR line as 0.142 and 0.03 MHz. Only Vzz is given as a value, and it shows only that the gradient is near zero, since in a metal so small a one may be mostly the k-mesh's noise."]}, "run_times": {"this_property": ["r²SCAN single point with electric field gradients, 2 runs (10 atoms): 13 s (1,350 k-points) and 22 s (2,646 k-points) on 16 vCPUs (AMD EPYC)."]}}